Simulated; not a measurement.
{"formula": "Bi2MgO5", "space_group": "Pbca", "property": "point defect", "of": {"defect": "Bi vacancy", "site_is_one_of": [["Bi", "8c", 0.1134, 0.2478, 0.137], ["Bi", "8c", 0.1042, 0.0648, 0.8834]]}, "method": {"name": "r²SCAN supercell at one k-point, searched from several starting structures in PBEsol, corrected for its size, and set against HSE06's band edges", "program": "VASP 6.6.1, with our DFT code for the band edges and the permittivity, and pydefect 0.10.1 for the correction"}, "notes": ["Charges from +3 to −3 were calculated, in a supercell of 128 atoms whose images lie 11.0 Å apart. There, at one mean-value k-point, away from Γ, VASP relaxed 22 defect structures with PBEsol, and then, with r²SCAN, the best at each charge that the defect held. A relaxation stops, often at its first step in the second functional, once it is predicted to gain under 4 meV more in the first or 8 meV in the second, and that gain is counted. One that runs out of steps may have up to 50 meV left. The size correction (after Kumagai and Oba) uses a static permittivity of 16 to 22 by axis."], "caution": "Some of these results are doubtful; see the notes after them.", "values": {"stable_charges": null, "transition_levels": null, "formation_energy_with_fermi_level_at_valence_band_top_eV": null, "formation_energy_with_fermi_level_in_mid_gap_eV": null}, "structure": {"cell": {"a": 5.506, "b": 16.031, "c": 10.122}, "sites": [["Bi", "8c", 0.1134, 0.2478, 0.137], ["Bi", "8c", 0.1042, 0.0648, 0.8834], ["Mg", "8c", -0.053, 0.5987, 0.1438], ["O", "8c", 0.0262, 0.6797, 0.6889], ["O", "8c", 0.1049, 0.5119, 0.7694], ["O", "8c", 0.1806, 0.6353, 0.0058], ["O", "8c", 0.1871, 0.5512, 0.4811], ["O", "8c", 0.3197, 0.1699, 0.2714]], "relaxed_in": "r²SCAN", "starting_structure": "a calculated one from the Materials Project"}, "ground_state": {"method": "r²SCAN", "program": "our DFT code", "energy_above_hull_meV_per_atom": 34, "magnetic_order": "none"}, "notes_on_the_results": {"notes": ["The band edges are HSE06's, by our DFT code, 1.7 eV apart. Aligned by the mean electrostatic potential, HSE06's valence-band top lies 0.56 eV below r²SCAN's, and its conduction-band bottom 0.17 eV above r²SCAN's, whose gap is 0.93 eV with the supercell's settings. These values leave out spin–orbit coupling, which hardly changes the ground state's gap. Unless it is said below, a deep level stays put while those edges move, so its depth changes by that edge's shift.", "The defect's levels aren't settled, since at a charge of +3 a run didn't finish or didn't settle.", "The study goes on without counting those runs of the defect, so none of the numbers below is settled. That leaves no calculated state at a charge of +3, though one there may be stable. It may lie far lower, so any formation energy below may be far too high, and any charge beyond those that were calculated is a guess. As the Fermi level rises through the gap, the defect's charge goes from 0 to −1, then −2, then −3. (0/−1) lies 0.71 eV above the valence-band top and 0.95 eV below the conduction-band bottom: its hole traps itself on a single O (one with 1 Bi and 2 Mg neighbours). That comes from the closed shell's own orbital, counted from the band edge, which avoids the self-interaction that spreads such a carrier. This level moves with that edge, so HSE06's shift is no part of its depth. (−1/−2) lies 1.32 eV above the valence-band top and 0.34 eV below the conduction-band bottom. (−2/−3) lies 1.35 eV above the valence-band top and 0.32 eV below the conduction-band bottom.", "At a charge of −1, its 5 nearest O (at first 2.17 to 2.51 Å away) move by up to 0.7 Å outwards. At a charge of −2, with one unpaired electron and 78% of the atoms' spin on one Bi and five O, its 5 nearest O (at first 2.17 to 2.51 Å away) move by up to 0.5 Å outwards. At a charge of −3, its 5 nearest O (at first 2.17 to 2.51 Å away) move by up to 0.3 Å outwards. At a charge of 0 the defect has the trapped hole. 61% of its orbital is on one O, with 17% on another O nearby. The first O's 2 bonds to Mg, of 1.93 to 1.99 Å, lengthen by 0.03 Å, and its bond to Bi, of 2.05 Å, lengthens by 0.09 Å. Farther out, one O at 2.80 Å moves most, by 0.13 Å inwards.", "Formation energy, not settled: 3.92 eV with the Fermi level in mid-gap (4.04 eV at the valence-band top and 2.43 eV at the conduction-band bottom), with a chemical potential, counted from the element at 0 K, of −3.22 eV for Bi, in equilibrium with solid Bi₄O₇ from the Materials Project and solid BiO₂ from the Materials Project. By these energies the crystal can't form from O₂ at 1000 K and 1 bar (−1.10 eV for O), so, of the growths that its competing phases allow, the one that needs the least of that gas is taken, whether or not it is the best. These energies put the crystal 34 meV per atom above its competing phases of other formulas, so it is taken as level with them, which narrows the chemical potentials' range or fixes them.", "At a charge of 0 the defect can capture an electron from the conduction-band bottom, which frees 0.95 eV. Its luminescence isn't settled, since its levels aren't, so these numbers are only for information. The atoms then move, by 1.9 amu^½ Å in mass-weighted distance, and give 0.37 eV to phonons, so the emission peaks at 0.58 eV. Of that relaxation, 0.16 eV is the correction for the cell's size, mostly for the ions' polarisation beyond it. The motion and its forces are only those within the cell. By the forces that set off that motion, the phonons' mean energy is 50 meV, and so the Huang–Rhys factor is 7.4. That makes the band 0.32 eV wide at half its height in the cold, and 0.37 eV at 300 K. The two states' parabolas cross 0.23 eV up, which is the classical barrier to capture without light. Any error in HSE06's gap passes into these energies.", "At a charge of +3 at least one starting structure didn't settle, or rearranged the whole cell, and is left out. It didn't settle on every site, so a lower one may have been missed.", "These further numbers aren't settled. A state at a charge of +1 isn't counted, since this method can't put a further, loosely held hole on the same footing as the trapped first one. If it is counted, then by r²SCAN's own states, at +1, 0, −1, −2 and −3, without the trapped one, (+1/−1) lies 0.30 eV above the valence-band top. A carrier in a wide orbital is counted from its band edge there, and moves with it from r²SCAN to HSE06. The energy of so spread a hole depends on the cell. At its one k-point, the perfect crystal's highest filled level lies 0.01 eV below the valence-band top.", "The remaining notes are on the crystal's structure and ground state.", "The crystal's relaxation moved far from the starting structure.", "At its size, the gap in r²SCAN is typically 20 to 40% too narrow, by our tests, and can be under half the real one."], "on_the_method": {"known_error": "This sort of defect wasn't checked systematically, but donors' levels deeper than 0.1 eV were 0.4 eV from measured ones on average, and anion vacancies' 0.6 eV; formation energies were 0.5 eV off for Schottky and Frenkel pairs, nearly all in halides, and a like calculation of neutral oxygen vacancies was 0.8 eV off."}}, "run_times": {"this_property": ["Our DFT code, r²SCAN single point (64 atoms, 12 k-points): 30 s on 4 vCPUs (Intel Xeon Platinum 8488C).", "Our DFT code, HSE06 single point with band energies (64 atoms, 8 k-points, bands at 1 k-point): 5.0 min on 32 vCPUs (AMD EPYC).", "Our DFT code, r²SCAN single point with band energies (64 atoms, 30 k-points, bands at 4 k-points): 49 s on 4 vCPUs (Intel Xeon 6975P-C).", "Our DFT code, r²SCAN DFPT Γ-point phonons, permittivity and Born charges with their ground state (64 atoms, 30 k-points, further k-points of its own for the field's response): 24 min on 16 vCPUs (AMD EPYC).", "pydefect, finite-size charge corrections, 37 runs: 2 to 4 s each on 4 vCPUs, summing to 1.7 min.", "Its runs, timed or not, include those on the perfect crystal, and any on an element, but not those behind its hull of competing phases."]}}